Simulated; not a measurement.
{"formula": "Fe2NiPt", "space_group": "I-4m2", "property": "magnetic ground state among collinear orders", "method": {"name": "r²SCAN", "program": "dft", "known_error": "On metals of V to Ni other than oxides and halides in our tests, it told rightly whether a magnet has a net moment or is an antiferromagnet in 82 of 96, made strong magnets' net moments 14% too large on average, and gave moments to 13 of 22 that have no magnetic order. Its competing phases and elements may have used any of our builds. Put on one zero, their energies agreed within 0.13 meV per atom in nine of ten, but about one magnetic run in fifty ended in another state."}, "notes": ["The moments are spins alone, and a site's is that within a sphere whose radius is about 0.4 of its atom's shortest bond.", "A label such as Fe1 counts that element's sites, in the structure's order.", "The values with spin–orbit coupling rest on a further run, with no atom moved and the spins started along c. All the others leave it out.", "Moments that are too large can reverse the polarisation's sign, as they do in iron.", "r²SCAN puts the magnetic metals Cr, Fe and Co too low in energy beside many of their compounds, so one that has been made can seem unstable, most of all where that element is among its competing phases.", "In our tests r²SCAN made most magnetic metals' net moments too large, a few by over half. A weak moment can be several times too large, and even a large one may not be real."], "caution": "Some of these results are doubtful; see the notes after them.", "values": {"magnetic_order": "ferromagnetic", "kind_of_order_is_decided_in_this_method": true, "net_moment_μB_per_formula_unit": 7.32, "magnetisation_T": 1.68, "site_moments_μB": {"Fe1": 3.17, "Fe2": 3.15, "Ni": 0.85, "Pt": 0.45}, "spin_polarisation_at_fermi_level_percent": -64, "with_spin_orbit": {"sizes_of_spin_moments_μB": {"Fe": 3.16, "Ni": 0.84, "Pt": 0.44}, "net_spin_moment_μB_per_formula_unit": 7.29}, "without_it_on_the_same_k_points": {"sizes_of_spin_moments_μB": {"Fe": 3.16, "Ni": 0.85, "Pt": 0.45}, "net_spin_moment_μB_per_formula_unit": 7.32}, "list_of_orders": [{"order": "parallel spins", "energy_meV_per_magnetic_atom": 0}, {"order": "spins opposed in 3/4 of the Fe1–Fe2 pairs at 2.62 Å, half of the Fe1–Fe1 pairs at 3.68 Å and half at 4.56 Å", "energy_meV_per_magnetic_atom": 96}, {"order": "spins opposed in half of the Fe1–Fe2 pairs at 2.62 Å, half of the Fe1–Fe1 pairs at 3.68 Å and half at 4.56 Å", "energy_meV_per_magnetic_atom": 117}, {"order": "spins opposed in all of the Fe1–Fe2 pairs at 2.62 Å, none of the Fe1–Fe1 pairs at 3.68 Å and none at 4.56 Å", "energy_meV_per_magnetic_atom": 169}]}, "measured": ["Measured on Fe0.5Pt0.25Ni0.25 (alloy, L1_0, P4/mmm): saturation magnetisation 1.659 T (film)."], "structure": {"cell": {"a": 3.677, "c": 7.495}, "sites": [["Fe", "2a", 0, 0, 0], ["Fe", "2c", 0, 0.5, 0.25], ["Ni", "2b", 0, 0, 0.5], ["Pt", "2d", 0, 0.5, 0.75]], "relaxed_in": "r²SCAN", "starting_structure": "a calculated one from the Alexandria database"}, "ground_state": {"method": "r²SCAN", "program": "dft", "energy_above_hull_meV_per_atom": 48}, "notes_on_the_results": {"notes": ["By their coarse meshes of k-points, the list's energies can be several meV off.", "The polarisation is averaged over about 0.1 eV, and is negative since it favours the minority spin.", "The crystal lies 48 meV per atom above another structure of this formula, one from Alexandria in space group P4/mmm.", "This is the lowest state found from 12 collinear starts. The list's distances and energies, per Fe or Ni atom, are from rougher runs with fewer k-points, on the structure relaxed from parallel spins. With the two compared states relaxed and with the full k-points, the best other state lies 94 meV per Fe or Ni atom higher. The list leaves out further states, from +120 up."]}}